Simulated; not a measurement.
{"formula": "CdNiGe2O6", "space_group": "C2/c", "property": "relaxed structure and formation energy", "method": {"name": "r²SCAN+U (U = 2.4 eV on Ni)", "program": "dft", "known_error": "On oxides and halides with a U in our tests, it missed measured formation enthalpies by 0.03 eV per atom and volumes by 1% on average. Its competing phases and elements may have used any of our builds. Put on one zero, their energies agreed within 0.13 meV per atom in nine of ten, but about one magnetic run in fifty ended in another state."}, "notes": ["A learned potential took the relaxation's first steps, and DFT finished it. No distortion of lower symmetry was looked for, except any that an order of spins or orbitals brings, so the crystal may be unstable against one.", "The hull is built from a list of measured and predicted phases of these elements, in the same method. Most of those were relaxed by a learned potential and then loosely by DFT, which in a few left the potential's cell as it was.", "The energies of the metals with a U, and of O₂, F₂ and Cl₂, each have a shift that is fitted to measured formation enthalpies.", "A label such as O1 counts that element's sites, in the structure's order.", "The formation energy is relative to hcp Cd, Ni's fitted energy, diamond Ge and O₂'s fitted energy.", "Our list of phases has no other structure of this formula, so none was compared.", "Its gap is called direct or indirect in the zone of the magnetic cell, which is twice as large as the crystal's primitive cell and folds its bands.", "In our tests on oxides of divalent Mn or Ni, the gap in r²SCAN with a U was mostly too narrow, by up to 1.8 eV.", "r²SCAN+U can choose the wrong magnetic order, or give one to a crystal that really has none."], "caution": "Some of these results are doubtful; see the notes after them.", "structure": {"cell": {"a": 9.948, "b": 9.093, "c": 5.334, "beta": 103.65}, "sites": [["Cd", "4e", 0, 0.2138, 0.25], ["Ni", "4e", 0, 0.5899, 0.25], ["Ge", "8f", 0.2081, 0.0946, 0.7867], ["O", "8f", 0.1123, 0.4164, 0.1278], ["O", "8f", 0.129, 0.2528, 0.648], ["O", "8f", 0.1417, 0.0502, 1.0616]], "relaxed_in": "r²SCAN+U (U = 2.4 eV on Ni)", "before_relaxation": {"source": "a calculated one from the Alexandria database", "space_group": "C2/c", "cell": {"a": 10.3, "b": 9.041, "c": 5.572, "beta": 108.16}, "sites": [["Cd", "4e", 0, 0.2086, 0.25], ["Ni", "4e", 0, 0.5887, 0.25], ["Ge", "8f", 0.2122, 0.0964, 0.7594], ["O", "8f", 0.1088, 0.4123, 0.1334], ["O", "8f", 0.1342, 0.2658, 0.6561], ["O", "8f", 0.137, 0.0171, 0.981]]}}, "values": {"formation_energy_eV_per_atom": -1.702, "energy_above_hull_meV_per_atom": 9, "band_gap_eV": 2.31, "gap_is_direct": true, "least_direct_gap_eV": 2.31, "density_g_per_cm3": 5.84, "volume_Å3_per_atom": 11.72, "magnetic_order": "antiferromagnetic", "kind_of_order_is_decided_in_this_method": true, "net_moment_μB_per_formula_unit": 0.0, "dimensions_of_bonding": 3, "is_polar": false, "nearest_neighbours_Å": {"Ge–O": 1.72, "Ni–O": 2.06, "Cd–O": 2.23}, "neighbours": {"Cd": "6 O (2 at 2.23, 2 at 2.33 and 2 at 2.42 Å) [CdO₆ octahedron, angles 75 to 104°]", "Ni": "6 O (2 at 2.06, 2 at 2.08 and 2 at 2.12 Å) [NiO₆ octahedron, angles 83 to 94°]", "Ge": "4 O at 1.72 to 1.80 Å [GeO₄ tetrahedron, angles 103 to 120°]", "O1": "1 Ge at 1.74 Å, 2 Ni at 2.06 and 2.12 Å and 1 Cd at 2.33 Å", "O2": "1 Ge at 1.72 Å, 1 Ni at 2.08 Å and 1 Cd at 2.23 Å", "O3": "2 Ge at 1.79 and 1.80 Å (124° apart) and 1 Cd at 2.42 Å"}, "shortest_distances_of_other_pairs_Å": {"Ni–Ni": 3.13, "Ge–Ge": 3.17, "Cd–Ni": 3.21, "Cd–Ge": 3.3, "Ni–Ge": 3.34}, "lowest_mixture_of_other_formulas": [{"formula": "Cd2Ge3O8", "space_group": "C2/m", "share_of_atoms": 0.65, "formation_energy_eV_per_atom": -1.778, "structure_is_from": "Alexandria"}, {"formula": "Ni2GeO4", "space_group": "Fd-3m", "share_of_atoms": 0.35, "formation_energy_eV_per_atom": -1.587, "structure_is_from": "the Materials Project"}], "energy_above_that_mixture_meV_per_atom": 9}, "notes_on_the_results": {"notes": ["The crystal's relaxation moved far from the starting structure.", "Through its 6 O, Cd shares edges with 3 Ni, and corners with 8 Ge. Through its 6 O, Ni shares edges with 3 Cd and 2 Ni, and corners with 6 Ge. Through its 4 O, Ge shares corners with 4 Cd, 3 Ni and 2 Ge (Ge–O–Ge 124°).", "Occupations of the d shells' natural orbitals, out of 1 for each spin, with U = 2.4 eV on Ni: Ni, majority 1.00 × 3, 0.99 × 2 and minority 1.00 × 3, 0.13, 0.12."]}, "run_times": {"relaxation_and_ground_state": ["The learned potential PET-OMat, first guess at the structure, which DFT may not use (20 atoms): 15 s on 4 vCPUs (AMD EPYC).", "r²SCAN+U single point, 7 runs (20 atoms): from 10 s (30 k-points, light settings) to 18 s (30 k-points, spin-polarised, light settings) on 4 vCPUs (AMD EPYC), summing to 96 s.", "r²SCAN+U single point, 11 runs (spin-polarised): from 9 s (40 atoms, 16 k-points, light settings) to 33 s (40 atoms, 80 k-points) on 16 vCPUs (Intel Xeon), summing to 2.7 min.", "r²SCAN+U relaxation, 2 runs (20 atoms, spin-polarised): 10 s (48 k-points, 2 steps) and 16 s (36 k-points, 9 steps) on 16 vCPUs (Intel Xeon).", "r²SCAN+U single point with band energies, 2 runs (40 atoms, 80 k-points, spin-polarised): 39 s (bands at 16 k-points) and 63 s (bands at 58 k-points) on 16 vCPUs (Intel Xeon).", "Together these used 85 vCPU-minutes."]}}